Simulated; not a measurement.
{"formula": "Ca2Pt5P2", "space_group": "P4/mmm", "property": "electric field gradients and quadrupole couplings", "method": {"name": "r²SCAN", "program": "dft", "known_error": "In our tests on 74 crystals, 83 quadrupole couplings of various elements lay typically 10% from the measured ones, and within 25% four times in five, though small ones can be far off."}, "notes": ["The gradients are for atoms at rest. Vzz is the tensor's principal value of largest size. A coupling is the size of eQVzz/h, for the isotope's tabulated quadrupole moment Q (Stone, IAEA, INDC(NDS)-0833, 2021). A site's number counts its element's sites in the structure's order.", "Spin–orbit coupling is left out, which can move the gradients at and beside Pt. In our tests it moved some heavy elements' by next to nothing, and Bi's in Bi₂Se₃ by over half."], "caution": "Some of these results are doubtful; see the notes after them.", "values": {"sites": {"Ca1": {"Vzz_1e21_V_per_m2": 0.42, "asymmetry": 0.0, "Vzz_axis": "along c", "isotope": "43Ca", "quadrupole_coupling_size_MHz": 0.41, "highest_NQR_line_MHz": 0.088}, "Ca2": {"Vzz_1e21_V_per_m2": -2.17, "asymmetry": 0.0, "Vzz_axis": "along c", "isotope": "43Ca", "quadrupole_coupling_size_MHz": 2.14, "highest_NQR_line_MHz": 0.458}, "Pt1": {"Vzz_1e21_V_per_m2": null}, "Pt2": {"Vzz_1e21_V_per_m2": null}, "P": {"Vzz_1e21_V_per_m2": 4.92, "asymmetry": 0.0}}}, "structure": {"cell": {"a": 4.14, "c": 8.719}, "sites": [["Ca", "1a", 0, 0, 0], ["Ca", "1b", 0, 0, 0.5], ["Pt", "1c", 0.5, 0.5, 0], ["Pt", "4i", 0, 0.5, 0.2383], ["P", "2h", 0.5, 0.5, 0.3729]], "relaxed_in": "r²SCAN", "starting_structure": "a calculated one from the Alexandria database"}, "ground_state": {"method": "r²SCAN", "program": "dft", "energy_above_hull_meV_per_atom": 86, "magnetic_order": "none"}, "notes_on_the_results": {"notes": ["In 10²¹ V/m², Vzz comes out as −3.52 (asymmetry 0.00) at Pt1 and −3.79 (asymmetry 0.66) at Pt2. That isn't given as a value, since it's what is left of large parts that cancel, on which our codes have disagreed.", "At P, a coarser mesh of k-points may change the gradient by up to a quarter, or by 0.04 × 10²¹ V/m² where it is small."]}, "run_times": {"this_property": ["r²SCAN single point with electric field gradients (9 atoms, 2,700 k-points): 11 s on 16 vCPUs (AMD EPYC).", "r²SCAN single point with electric field gradients (9 atoms, 1,210 k-points): 20 s on 4 vCPUs (AMD EPYC).", "Together these used 4.3 vCPU-minutes."]}}